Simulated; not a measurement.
{"formula": "Ba3Hf2O5S2", "space_group": "I4/mmm", "property": "Seebeck coefficient against doping and temperature", "of": {"carriers": "electrons"}, "method": {"name": "Boltzmann equation at a constant relaxation time, on HSE06's bands with spin–orbit coupling, as our own script fitted them to its levels and r²SCAN's", "program": "The DFT code and BoltzTraP2 26.3.1", "known_error": "In our only tests with gaps over 1 eV in r²SCAN, on three oxides and TiCoSb, whose gaps reach 2.2 eV, it fell short of all 14 measured coefficients, typically by a third. Our checks add no k-points between the lines that a note describes, so a value can occasionally be off by several times what they show, above all where many bands cross near an edge, as in a supercell."}, "notes": ["Each mass is that of one parabolic band with as many electrons and the same conductivity or Seebeck coefficient.", "The values without an axis are for grains of all orientations side by side.", "While one sign of carrier conducts, the coefficient depends on how the relaxation time changes with energy, and not on its length. The second set of values has scattering in proportion to the density of states, which in doped crystals missed measurements by more, nearly always falling short, and sometimes had the wrong sign.", "Doping only moves the Fermi level in the static crystal's bands, which is crude at 10²¹ per cm³. Phonon drag and polarons are left out, and whether the crystal can be so doped or so heated isn't calculated.", "The remaining notes are on the crystal's structure and ground state.", "The gap in r²SCAN is typically 20 to 30% too narrow, by our tests.", "With spin–orbit coupling a gap in r²SCAN is usually too narrow, so it needn't be nearer the real one than the gap without."], "caution": "Some of these results are doubtful; see the notes after them.", "values": {"net_doping_per_cm3": [1e+18, 1e+19, 1e+20, 1e+21], "seebeck_coefficient_microvolt_per_K": {"300 K": [-542, -344, -156, -42], "600 K": [-624, -426, -232, -86], "900 K": [-680, -482, -287, -125]}, "seebeck_coefficient_with_scattering_by_density_of_states_microvolt_per_K": {"300 K": [-506, -309, -126, -13], "600 K": [-583, -385, -192, -40], "900 K": [-629, -431, -236, -71]}, "seebeck_coefficient_by_axis_microvolt_per_K": {"a": {"300 K": [-550, -352, -162, -47], "600 K": [-632, -434, -240, -96], "900 K": [-691, -493, -299, -138]}, "c": {"300 K": [-528, -331, -145, -29], "600 K": [-608, -410, -217, -57], "900 K": [-653, -455, -259, -82]}}, "conductivity_over_relaxation_time_1e18_per_ohm_m_s": {"300 K": [0.035, 0.35, 3.5, 29], "600 K": [0.033, 0.33, 3.3, 29], "900 K": [0.032, 0.32, 3.1, 29]}, "conductivity_over_relaxation_time_by_axis_1e18_per_ohm_m_s": {"a": {"300 K": [0.033, 0.33, 3.4, 32], "600 K": [0.033, 0.33, 3.3, 32], "900 K": [0.033, 0.33, 3.3, 33]}, "c": {"300 K": [0.039, 0.39, 3.6, 25], "600 K": [0.033, 0.33, 3.2, 23], "900 K": [0.029, 0.29, 2.8, 21]}}, "fermi_level_above_the_conduction_band_bottom_eV": {"300 K": [-0.1, -0.04, 0.04, 0.25], "600 K": [-0.25, -0.13, 0.0, 0.23], "900 K": [-0.43, -0.25, -0.06, 0.21]}, "conductivity_mass_in_electron_masses": {"300 K": [0.8, 0.8, 0.81, 0.96], "600 K": [0.84, 0.85, 0.86, 0.97], "900 K": [0.89, 0.89, 0.9, 0.98]}, "seebeck_mass_in_electron_masses": {"300 K": [1.5, 1.4, 1.4, 1.4], "600 K": [1.4, 1.4, 1.4, 1.5], "900 K": [1.4, 1.4, 1.4, 1.6]}, "highest_power_factor_over_relaxation_time_1e10_W_per_m_K2_s": {"300 K": 8.5, "600 K": 22, "900 K": 45}, "doping_at_that_power_factor_per_cm3": {"300 K": 1e+20, "600 K": 1e+21, "900 K": 1e+21}, "seebeck_coefficient_at_that_power_factor_microvolt_per_K": {"300 K": -150, "600 K": -86, "900 K": -125}, "with_a_coefficient_of_at_least_100_microvolt_per_K": {"highest_power_factor_over_relaxation_time_1e10_W_per_m_K2_s": {"600 K": 21}, "doping_at_that_power_factor_per_cm3": {"600 K": 4e+20}, "seebeck_coefficient_at_that_power_factor_microvolt_per_K": {"600 K": -133}}, "gap_of_these_bands_eV": 3.62}, "structure": {"cell": {"a": 4.26, "c": 24.191}, "sites": [["Ba", "2a", 0, 0, 0], ["Ba", "4e", 0, 0, 0.1731], ["Hf", "4e", 0, 0, 0.4154], ["O", "2b", 0, 0, 0.5], ["O", "8g", 0, 0.5, 0.084], ["S", "4e", 0, 0, 0.3073]], "relaxed_in": "r²SCAN", "starting_structure": "a calculated one from the Alexandria database"}, "ground_state": {"method": "r²SCAN", "program": "dft", "energy_above_hull_meV_per_atom": 57, "magnetic_order": "none"}, "notes_on_the_results": {"notes": ["The bands are r²SCAN's, corrected by a fit to HSE06's own levels at 36 k-points. Near the edges the fit misses a point that is left out of it by about 7 meV, on average.", "The bands have a gap of 3.62 eV, against a gap of 2.90 eV in r²SCAN with spin–orbit coupling.", "The sums count the calculated bands' states within 1.2 eV of the band edges, with BoltzTraP2's limit on the Fermi function's argument (fd._FD_XMAX) set to 60. For the second set, our script finds the mean squared velocity at each energy in bins of 0.005 meV, on up to eight randomly shifted k-meshes.", "BoltzTraP2 interpolated the bands from 508 k-points that symmetry leaves distinct, and misses further points near the edges by about 1 meV. The crystal's lattice planes lie up to 12.1 Å apart, so each k-point near a band edge was put on a line of 12 across the zone, at right angles to those planes. As a check, the sums were repeated with lines of half as many, and with a Fourier series that is smoother from one line to the next, each time with other random shifts. That changes the given tables of Seebeck coefficients and conductivities by 1% or less, with a coefficient's size taken as at least 86 μV/K and at most 500.", "The highest power factor is sought among the dopings of 10¹⁷ to 10²¹ per cm³ that give the coefficient the carriers' own sign, and leave the Fermi level within 0.5 eV of the gap. At 600 and 900 K it is still rising at one of those limits. At 600 K its coefficient is under 100 μV/K in size, so the carriers' own conduction of heat would leave a poor thermoelectric."]}, "run_times": {"this_property": ["r²SCAN+SOC single point with band energies, 7 runs (12 atoms, 49 k-points): from 13 s (bands at 6 k-points) to 48 s (bands at 109 k-points) on 16 vCPUs (Intel Xeon), summing to 3.1 min.", "Gaussian-process model of a hybrid's correction to the bands, 3 runs: 1 to 2 s each on 4 vCPUs (AMD EPYC), summing to 5 s.", "HSE06+SOC single point with band energies, 2 runs (12 atoms, 25 k-points, light settings): 1.9 min (bands at 12 k-points) and 1.9 min (bands at 18 k-points) on 16 vCPUs (Intel Xeon).", "r²SCAN+SOC single point with band energies, 2 runs (12 atoms, 49 k-points, bands at 97 k-points): 44 to 48 s each on 16 vCPUs (Intel Xeon).", "BoltzTraP2, band interpolation and Boltzmann transport, 3 runs (12 atoms, 12 bands): from 16 s to 17 s (both of those: 508 irreducible k-points) on 4 vCPUs (AMD EPYC), summing to 49 s.", "Together these used 2.3 vCPU-hours."]}}